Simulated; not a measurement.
{"formula": "Sr4AgAu", "space_group": "P4/mmm", "property": "optical response and colour of a metal", "method": {"name": "r²SCAN", "program": "dft", "known_error": "In our tests on 21 metals, its reflectance near 633 nm missed the measured one by 4 percentage points in the median, but by 19 to 28 in copper, TiN and AuAl₂, and in an earlier test by 38 in VN."}, "notes": ["The spectrum is that of independent particles, without local fields or spin–orbit coupling. The free electrons' damping isn't calculated, but taken as 0.1 eV. The transitions between bands are smeared by 0.1 eV, and their lifetimes, which would smooth peaks and dips, are left out.", "A reflectance is a flat surface's at normal incidence, and the colour is that of its mirror reflection in daylight. They and ε are means over polarisations. The film is free-standing and has that mean ε, and the sunlight is AM1.5G. The sphere is far smaller than the wavelength, and a value for a range is a mean over photon energy.", "These are the figures of the magnetic order that is given, and can change much with that order. The plasma energy and colour can be far off if the moments are false.", "The lowest plasmon is taken as the first energy at which ε₁ rises through zero with an ε₂ under 2, or under 5 if that zero is sharp. The strongest peak of energy loss can lie far higher."], "caution": "The crystal's structure or ground state is in some doubt; see the notes after the results.", "structure": {"cell": {"a": 5.463, "c": 7.704}, "sites": [["Sr", "4i", 0, 0.5, 0.2565], ["Ag", "1a", 0, 0, 0], ["Au", "1d", 0.5, 0.5, 0.5]], "relaxed_in": "r²SCAN", "starting_structure": "a calculated one from the Alexandria database"}, "values": {"unscreened_plasma_energy_of_free_electrons_eV": 2.96, "least_unscreened_plasma_energy_over_polarisations_eV": 2.84, "polarisation_of_plasmon_and_onset": "along c", "lowest_plasmon_eV": 3.26, "interband_onset_eV": null, "width_of_clear_window_above_plasmon_eV": 0.0, "reflectance_percent": {"450 nm": 68, "550 nm": 76, "633 nm": 70, "650 nm": 69}, "permittivity_at_633_nm": {"ε1": -11, "ε2": 10}, "interband_ε2": {"0.5 eV": 44, "0.75 eV": 33, "1 eV": 19, "1.25 eV": 18, "1.5 eV": 18, "2 eV": 9.2, "3 eV": 1.2, "5 eV": 4.4}, "plasmonic_quality_−ε1/ε2_at_633_nm": 1.1, "colour_CIELAB": {"L*": 88, "a*": -4, "b*": 6, "C*": 7}, "sunlight_absorbed_by_an_opaque_piece_percent": 37, "daylight_through_a_10_nm_film_percent": 53, "width_of_hyperbolic_range_eV": 0.0, "absorption_of_a_small_sphere_in_water_um2_per_um3": {"400 to 700 nm": 65, "700 to 1350 nm": 7.6}, "mean_interband_ε2_from_800_to_2500_nm": 24}, "ground_state": {"method": "r²SCAN", "program": "dft", "energy_above_hull_meV_per_atom": 84, "magnetic_order": "ferromagnetic", "kind_of_order_is_decided_in_this_method": false}, "notes_on_the_results": {"notes": ["The free electrons' plasma energy is 2.96 eV (2.8 across c and 3.2 along c). The plasmon is given for light polarised along c, where the crystal conducts best. With the transitions between bands, the lowest plasmon lies at 3.26 eV, where that polarisation's ε₁ rises through zero and ε₂, with the free electrons' part, is 1.4. By axis, the lowest plasmons are: 3.22 eV across c and 3.26 eV along c.", "Up to 8 eV, the mean ε₂ of the transitions between bands has a local peak of 5.2 at 5.2 eV. For light polarised along c, the ε₂ of the transitions between bands is already over 1 at 0.3 eV, the lowest energy that is looked at, so no onset is given. It is over 1 at the plasmon, so no clear window, in which it would stay under 1, opens there.", "At 633 nm, depending on the polarisation, it reflects 68% across c and 72% along c, a contrast of 4 points.", "Between 0.5 and 5 eV, a small sphere of it in water absorbs with its most prominent peak at 2.80 eV, where its cross-section for each volume is 176 μm² per μm³ and ε is −3.0 + 1.5i. The sphere's plasmon needs ε₁ near −3.5 and a small ε₂.", "From 5.18 eV to 5.25 eV, ε₁ is negative for one polarisation and positive for another. But to count as hyperbolic it has to be larger in size than ε₂ in both, and no such range is 0.05 eV wide. Within that stretch it comes nearest at 5.21 eV, where ε is −0.32 + 5.0i across c and 0.34 + 5.4i along c.", "The remaining notes are on the crystal's structure and ground state.", "The magnetic order is undecided, since no order with opposed spins was tried. DFT often gives a metal weak moments that the real one lacks, so this one's may not be real."]}, "run_times": {"this_property": ["r²SCAN single point with independent-particle optics (6 atoms, 392 k-points, 196-point k-mesh for the optics, 123 bands, k·p interpolation between the k-points, spin-polarised): 2.7 min on 4 vCPUs (Intel Xeon)."]}}